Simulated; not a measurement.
{"formula": "CaRuN3", "space_group": "P2/m", "property": "electric field gradients and quadrupole couplings", "method": {"name": "r²SCAN", "program": "dft", "known_error": "In our tests on 74 crystals, 83 quadrupole couplings of various elements lay typically 10% from the measured ones, and within 25% four times in five, though small ones can be far off."}, "notes": ["The gradients are for atoms at rest. Vzz is the tensor's principal value of largest size. A coupling is the size of eQVzz/h, for the isotope's tabulated quadrupole moment Q (Stone, IAEA, INDC(NDS)-0833, 2021). A site's number counts its element's sites in the structure's order."], "caution": "Some of these results are doubtful; see the notes after them.", "structure": {"cell": {"a": 5.562, "b": 3.322, "c": 7.259, "beta": 108.75}, "sites": [["Ca", "2m", 0.1835, 0, 0.8144], ["Ru", "2n", 0.3202, 0.5, 0.1925], ["N", "1b", 0, 0.5, 0], ["N", "1e", 0.5, 0.5, 0], ["N", "2n", 0.2438, 0.5, 0.4215], ["N", "2n", 0.295, 0.5, 0.5953]], "relaxed_in": "r²SCAN", "starting_structure": "a calculated one from the Alexandria database"}, "values": {"sites": {"Ca": {"Vzz_1e21_V_per_m2": 1.06, "asymmetry": 0.22, "isotope": "43Ca", "quadrupole_coupling_size_MHz": 1.05, "highest_NQR_line_MHz": 0.223}, "Ru": {"Vzz_1e21_V_per_m2": -9.57, "asymmetry": 0.32, "isotope": "101Ru", "quadrupole_coupling_size_MHz": 106, "highest_NQR_line_MHz": 31.3}, "N1": {"Vzz_1e21_V_per_m2": -5.4, "asymmetry": 0.88, "Vzz_axis": "at 89° to its shortest bond (to Ru)", "isotope": "14N", "quadrupole_coupling_size_MHz": 2.67, "highest_NQR_line_MHz": 2.59}, "N2": {"Vzz_1e21_V_per_m2": -3.64, "asymmetry": 0.74, "Vzz_axis": "at 77° to its shortest bond (to Ru)", "isotope": "14N", "quadrupole_coupling_size_MHz": 1.8, "highest_NQR_line_MHz": 1.68}, "N3": {"Vzz_1e21_V_per_m2": 2.95, "asymmetry": 0.53, "Vzz_axis": "along b", "isotope": "14N", "quadrupole_coupling_size_MHz": 1.46, "highest_NQR_line_MHz": 1.29}, "N4": {"Vzz_1e21_V_per_m2": -2.15, "asymmetry": 0.47, "Vzz_axis": "at 62° to its shortest bond (to N)", "isotope": "14N", "quadrupole_coupling_size_MHz": 1.06, "highest_NQR_line_MHz": 0.92}}}, "ground_state": {"method": "r²SCAN", "program": "dft", "energy_above_hull_meV_per_atom": 58, "magnetic_order": "none"}, "notes_on_the_results": {"notes": ["By Löwdin's projections, N1's p orbital along the axis of Vzz holds 1.51 electrons, and the two across it 1.28 each on average; N2's p orbital along the axis of Vzz holds 1.50 electrons, and the two across it 1.36 each on average; N3's p orbital along the axis of Vzz holds 1.21 electrons, and the two across it 1.25 each on average. These counts move charge from anions to cations, so they compare only between sites with like neighbours, and to about 0.03 electron. In our tests such counts followed large changes of a gradient, but not always those of about 10%.", "At Ca and Ru, a coarser mesh of k-points may change the gradient by up to a quarter, or by 0.04 × 10²¹ V/m² where it is small.", "Where the asymmetry is near 1, Vzz's sign and axis say little."]}, "run_times": {"this_property": ["r²SCAN single point with electric field gradients, 2 runs (10 atoms): 14 s (1,404 k-points) and 30 s (2,992 k-points) on 16 vCPUs (AMD EPYC).", "r²SCAN single point (10 atoms, 700 k-points): 12 s on 16 vCPUs (AMD EPYC).", "Together these used 15 vCPU-minutes."]}}